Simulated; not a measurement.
{"title": "AsH₂C(CH₃)₃(g) + Cl* → AsHC(CH₃)₃* + HCl(g), at a surface Ga atom on GaAs(111)A-2×2", "sort": "exchange with a surface group", "process": "epitaxy on GaAs from the vapour, or its doping, pretreatment or contamination", "equation": "AsH₂C(CH₃)₃(g) + Cl* → AsHC(CH₃)₃* + HCl(g)", "surface": "GaAs(111)A-2×2: one Ga vacancy in each 2×2 unit. It is clean but for the reacting site. The site is two bonded surface atoms (Ga and As), of which the first bears Cl and the second H. The step takes place at the first of those two atoms. In the equation, * marks a group on the surface.", "molecules": ["tert-butylarsine"], "series": [{"series": "exchange with a surface group, as the reaction changes (crystal: GaAs; face: (111)A-2×2; cover of the other sites: none; other atom's group: H; at a surface Ga atom)", "what_changes": "the reaction", "here": "AsH₂C(CH₃)₃(g) + Cl* → AsHC(CH₃)₃* + HCl(g)"}, {"series": "exchange with a surface group, as the face changes (reaction: AsH₂C(CH₃)₃(g) + Cl* → AsHC(CH₃)₃* + HCl(g); crystal: GaAs; cover of the other sites: none; other atom's group: H; at a surface Ga atom)", "what_changes": "the face", "here": "(111)A-2×2"}, {"series": "exchange with a surface group, as the crystal changes (reaction: AsH₂C(CH₃)₃(g) + Cl* → AsHC(CH₃)₃* + HCl(g); face: (111)A-2×2; cover of the other sites: none; other atom's group: H)", "what_changes": "the crystal", "here": "GaAs, at a surface Ga atom"}], "method": {"slab": "The slab has 8 atomic layers, and was built at the bulk's r²SCAN+rVV10 lattice constants. Its lowest two layers are held, as is the underside's ending of H on three dangling bonds in four. The top's reconstruction and cover were chosen, and weren't tested against others. For this record DFT relaxed all but the 33 held atoms of the slab's 104 (Ga₄₅As₄₈H₁₀Cl), in a periodic cell of 13.83 by 13.83 Å at 60° (1.66 nm²) that is 30 Å high.", "dft": "Plane-wave PAW DFT in our DFT code, with a cutoff of 510 eV (around which the plane waves fade out), a 2×2 mesh of k-points shifted from Γ by 0.5 and 0.5 of a step, Gaussian smearing of 0.02 eV and a dipole correction. Each gas is one molecule in a box, at the same cutoff. Structures were converged on r²SCAN+rVV10's own forces, to 0.03 eV/Å unless a doubt says otherwise, by our optimiser, in which a learned potential only chooses the next point. Each energy is then a single point with a search for lower electronic states, magnetic ones included. The values in HSE06-D3(BJ), rev-vdW-DF2, RPBE and ωB97M-V are such single points on r²SCAN+rVV10's structures, and not those methods' own minima or saddles. RPBE has no dispersion term, so can put a state that dispersion binds, as it does a large adsorbed molecule, far too high.", "search": "Paths were searched with the potential PET-MAD (PET-MAD-S 1.6, learned from r²SCAN without spin), with D3(BJ) added. From 3 choices of reacting atoms it relaxed 80 poses with the bonds half made, tried to climb from 16 of them to saddles, and drove the bonds from 10 other starts, and found 10 paths, repeats included. A first search, which drew the gas to the group's own site, gave a higher path. This one drew it to the bare atoms beside that site. One of the lowest paths was then tried in DFT. A lower path, or another reaction altogether, may exist. Any barrier between the gas and the path's start wasn't searched for in DFT.", "zero_point_terms": "They are harmonic, from the vibrations of 13 atoms at and around the reacting bonds, with all the others held. Each is for r²SCAN+rVV10's own states, and needn't suit a method whose value is between others. None is given for a value whose free molecule isn't wholly among those atoms.", "warnings": "The optimiser's points go through the program's interface for dynamics, which can warn of a trajectory's energy whenever the search jumps to an unrelated structure. A real change of electronic state at a given structure shows against its single point, and is then listed as a doubt."}, "known_errors": ["This sort of step hasn't been checked against measurements. Where 17 of our saddles' energies from the gas were set against experiments, mostly for small molecules on silicon and metals, r²SCAN+rVV10 was off by 0.38 eV on average (70% of their mean size), and too low in 16. On the same structures the error was 0.30 eV (55%) in rev-vdW-DF2, 0.28 eV (51%) in RPBE.", "In 94 random steps of this kind, a second search with two to four times the tries found a path more than 0.1 eV lower, or one with no barrier, in 6, where barriers averaged 1.0 eV. Six slower ones hadn't ended, and neither search can find a mechanism that wasn't among its routes.", "On our structures, mostly of non-metals, VASP's single points repeated 133 of r²SCAN+rVV10's barriers to 0.008 eV on average (1% of their mean size), and 159 reaction energies to 0.012 eV (1%). A finer k-mesh moved such values by under 0.01 eV on average (under 1%), and by 0.17 eV at most.", "Energies are electronic ones, extrapolated to no smearing, with no zero-point, thermal or entropy terms and no spin–orbit coupling. They hold for this slab and coverage, and the slab's size wasn't varied for this case."], "reacting_bonds": {"site_and_mechanism": "the molecule's H atom bonds to the surface group's Cl atom, and the rest of the molecule stays on the surface", "bonds_to_form": ["H119–Cl104"], "bonds_to_break": ["As105–H119"], "pairs_that_the_search_drew_together": ["As105–Ga3"], "bonds_free_to_break_or_stay": ["Ga4–Cl104"]}, "outcome": "No saddle was found. The atoms were dragged into the product's bonding, and fell out of it when they were let go. So as far as it was followed, the step needs only the rise to the products apart. The rest of the way to the gas wasn't calculated.", "values": [{"quantity": "rise with no saddle", "definition": "The energy of the products apart less that of the path's start. r²SCAN+rVV10 found no saddle on the way. The other methods didn't test for one.", "eV": {"r²SCAN+rVV10": 1.63, "HSE06-D3(BJ)": 1.67, "rev-vdW-DF2": 1.39, "RPBE": 1.03, "ωB97M-V": 1.63}, "agreement": "The slab's 4 methods with dispersion span 0.28 eV, or 17% of r²SCAN+rVV10's value.", "zero_point_term_to_add_eV": {"r²SCAN+rVV10": -0.08}}, {"quantity": "adsorption energy", "definition": "The energy of the path's start less that of the reactants apart. It's negative where the gas binds, before it reacts. Only places near the reacting sites were searched.", "eV": {"r²SCAN+rVV10": -1.11, "HSE06-D3(BJ)": -1.32, "rev-vdW-DF2": -0.92, "RPBE": -0.17, "ωB97M-V": -1.13}, "agreement": "The slab's 4 methods with dispersion agree on the sign, and span 0.40 eV, or 36% of r²SCAN+rVV10's value. RPBE, without dispersion, has the same sign as r²SCAN+rVV10."}, {"quantity": "reaction energy", "definition": "The energy of the products apart less that of the reactants apart. It's negative where the step releases energy. The surface after was relaxed from this path's end, and may not be in its lowest form.", "eV": {"r²SCAN+rVV10": 0.52, "HSE06-D3(BJ)": 0.35, "rev-vdW-DF2": 0.47, "RPBE": 0.85, "ωB97M-V": 0.5}, "agreement": "The slab's 4 methods with dispersion agree on the sign, and span 0.17 eV, or 33% of r²SCAN+rVV10's value. RPBE, without dispersion, has the same sign as r²SCAN+rVV10."}], "notes": ["A separate search over sites and conformers found no product of this equation alone that lies more than 0.05 eV below this path's."], "states": {"about": "All of these are r²SCAN+rVV10's, unless a key names another method. An atom's number is its place in the cell, and a bonded neighbour is any atom within about 1.3 times the sum of the covalent radii, which at a saddle can be a mere contact. Energies count from the surface before the step, with any arriving gas far away. Stiff vibrations are the harmonic ones above 1300 cm⁻¹, of the atoms around the reacting bonds alone. A slab's gap and edges are those of the whole thin slab at its k-points, surface states and underside included, so they aren't the material's own. Those points omit Γ, so they can overstate even the slab's gap, and serve only to compare states. Where a molecule has no bound empty level, its LUMO is a state of its box. The dipole is the whole cell's, and is positive where its positive end is on top.", "in_order": [{"state": "the surface before the step", "is": "a minimum", "lengths_Å": {"Ga4–Cl104": 2.19}, "stiff_vibrations_per_cm": [2164], "bonded_neighbours_Å": {"Ga3": "As15 2.38, As13 2.40, As10 2.43", "Ga4": "Cl104 2.19, As17 2.43, As13 2.47, As14 2.49", "Cl104": "Ga4 2.19"}, "bader_charges_e": {"Ga3": 0.68, "Ga4": 0.98, "Cl104": -0.64}, "gap_eV": {"r²SCAN+rVV10": 1.35, "HSE06-D3(BJ)": 1.72}, "band_edges_from_the_vacuum_eV": {"r²SCAN+rVV10": {"highest_filled": -5.03, "lowest_empty": -3.68}, "HSE06-D3(BJ)": {"highest_filled": -5.17, "lowest_empty": -3.45}}, "dipole_e_Å": -0.41}, {"state": "the arriving gas", "is": "a molecule of AsC₄H₁₁", "lengths_Å": {"As105–H119": 1.52}, "stiff_vibrations_per_cm": [2159, 2173], "bonded_neighbours_Å": {"As105": "H120 1.52, H119 1.52, C106 2.01", "H119": "As105 1.52"}, "bader_charges_e": {"As105": 0.73, "H119": -0.27}, "homo_lumo_gap_eV": {"r²SCAN+rVV10": 5.76, "HSE06-D3(BJ)": 5.99}}, {"state": "the path's start", "is": "a minimum", "energy_eV": -1.11, "lengths_Å": {"H119–Cl104": 2.93, "As105–H119": 1.5, "As105–Ga3": 2.55, "Ga4–Cl104": 2.24}, "stiff_vibrations_per_cm": [2179, 2213, 2250], "bonded_neighbours_Å": {"Ga3": "As15 2.42, As13 2.43, As10 2.46, As105 2.55", "Ga4": "Cl104 2.24, As17 2.42, As13 2.46, As14 2.48", "Cl104": "Ga4 2.24", "As105": "H119 1.50, H120 1.51, C106 1.99, Ga3 2.55", "H119": "As105 1.50"}, "bader_charges_e": {"Ga3": 0.72, "Ga4": 0.95, "Cl104": -0.67, "As105": 0.7, "H119": -0.19, "sum over the atoms from the gas": 0.2}, "gap_eV": {"r²SCAN+rVV10": 1.34, "HSE06-D3(BJ)": 1.71}, "dipole_e_Å": 0.36}, {"state": "the path's end", "is": "no minimum, but the point to which the atoms were dragged", "energy_eV": 0.47, "lengths_Å": {"H119–Cl104": 1.28, "As105–H119": 4.72, "As105–Ga3": 2.43, "Ga4–Cl104": 7.33}}, {"state": "the surface after the step", "is": "a minimum", "lengths_Å": {"As105–Ga3": 2.43}, "stiff_vibrations_per_cm": [2144, 2145], "bonded_neighbours_Å": {"Ga3": "As105 2.43, As15 2.45, As13 2.50, As10 2.51", "Ga4": "As17 2.38, As13 2.40, As14 2.43", "As105": "H120 1.52, C106 2.02, Ga3 2.43"}, "bader_charges_e": {"Ga3": 0.7, "Ga4": 0.68, "As105": 0.25}, "gap_eV": {"r²SCAN+rVV10": 1.3, "HSE06-D3(BJ)": 1.66}, "band_edges_from_the_vacuum_eV": {"r²SCAN+rVV10": {"highest_filled": -4.6, "lowest_empty": -3.31}, "HSE06-D3(BJ)": {"highest_filled": -4.77, "lowest_empty": -3.1}}, "dipole_e_Å": -0.01}, {"state": "the leaving gas", "is": "a molecule of HCl", "lengths_Å": {"H119–Cl104": 1.28}, "stiff_vibrations_per_cm": [2973], "bonded_neighbours_Å": {"Cl104": "H119 1.28", "H119": "Cl104 1.28"}, "bader_charges_e": {"Cl104": -0.29, "H119": 0.29}, "homo_lumo_gap_eV": {"r²SCAN+rVV10": 7.77, "HSE06-D3(BJ)": 8.29}}]}, "structures": {"about": "Positions in Å of the reacting groups and the atoms that hold them, with the vacuum along +z. The slab is periodic in its plane, so two bonded atoms may be printed a cell apart. The minima and saddles are r²SCAN+rVV10's.", "the path's start": "Ga3 12.76 2.09 17.78; Ga4 9.24 4.15 18.01; As10 13.86 -0.06 17.29; As13 10.41 2.14 17.20; As14 6.87 4.00 17.29; As15 14.16 4.03 17.41; As17 10.23 6.28 17.43; Cl104 9.20 3.92 20.24; As105 12.64 2.10 20.33; C106 11.80 0.70 21.47; C107 10.43 0.38 20.88; H108 9.95 -0.37 21.52; H109 9.79 1.26 20.83; H110 10.51 -0.05 19.88; C111 12.72 -0.52 21.41; H112 12.26 -1.34 21.97; H113 12.87 -0.86 20.39; H114 13.70 -0.32 21.86; C115 11.68 1.24 22.89; H116 11.24 0.46 23.53; H117 12.65 1.51 23.31; H118 11.02 2.11 22.93; H119 12.01 3.37 20.84; H120 13.99 2.24 20.98", "the surface after the step": "Ga3 12.80 2.09 18.19; Ga4 9.27 4.14 17.49; As10 13.84 -0.01 17.30; As13 10.50 2.10 17.24; As14 6.85 3.99 17.30; As15 14.14 3.99 17.41; As17 10.25 6.31 17.41; As105 12.53 2.47 20.57; C106 12.04 0.70 21.42; C107 10.72 0.25 20.81; H108 10.36 -0.65 21.32; H109 9.95 1.02 20.89; H110 10.84 0.00 19.75; C111 13.12 -0.36 21.21; H112 12.81 -1.30 21.68; H113 13.29 -0.55 20.15; H114 14.07 -0.05 21.65; C115 11.87 0.97 22.91; H116 11.58 0.05 23.42; H117 12.79 1.34 23.36; H118 11.08 1.71 23.09; H120 14.02 2.39 20.86"}, "run_times": ["relaxations with the learned potential PET-MAD and D3(BJ) (104 atoms): 33 s on 8 vCPUs (AMD EPYC).", "search for the step's paths with the learned potential PET-MAD and D3(BJ), 2 runs (120 atoms): 2,186 to 2,874 s each on 16 vCPUs (AMD EPYC, Intel Xeon).", "r²SCAN+rVV10 relaxation in our DFT code, with the learned potential PET-MAD choosing the steps, 13 runs (104 to 120 atoms): 170 to 566 s each on 16 vCPUs (AMD EPYC, Intel Xeon).", "r²SCAN+rVV10 single point in our DFT code, with a search for lower electronic states, 18 runs (104 to 120 atoms): 267 to 1,150 s each on 16 vCPUs (AMD EPYC, AMD EPYC 9755, Intel Xeon).", "r²SCAN+rVV10 relaxation of a molecule in our DFT code, with the learned potential PET-MAD choosing the steps, 3 runs (2 to 16 atoms): 13 to 36 s each on 8 vCPUs (AMD EPYC).", "r²SCAN+rVV10 single point of a molecule in our DFT code, with a search for lower electronic states, 3 runs (2 to 16 atoms): 14 to 24 s each on 8 vCPUs (AMD EPYC).", "r²SCAN+rVV10 search for saddles and their ends in our DFT code, with the learned potential PET-MAD choosing the steps, 2 runs (120 atoms): 3,915 to 9,051 s each on 16 vCPUs (Intel Xeon).", "rev-vdW-DF2 single point of a molecule in our DFT code, with a search for lower electronic states, 3 runs (2 to 16 atoms): 9 to 21 s each on 8 vCPUs (AMD EPYC, Intel Xeon).", "RPBE single point of a molecule in our DFT code, with a search for lower electronic states, 3 runs (2 to 16 atoms): 10 to 15 s each on 8 vCPUs (AMD EPYC, Intel Xeon).", "HSE06-D3(BJ) single point of a molecule in our DFT code, with a search for lower electronic states, 3 runs (2 to 16 atoms): 19 to 27 s each on 8 vCPUs (AMD EPYC, Intel Xeon).", "ωB97M-V single point of a molecule in our DFT code, with a search for lower electronic states, 3 runs (2 to 16 atoms): 40 to 60 s each on 8 vCPUs (AMD EPYC, Intel Xeon).", "rev-vdW-DF2 single point in our DFT code, with a search for lower electronic states (104 atoms): 158 s on 16 vCPUs (AMD EPYC).", "RPBE single point in our DFT code, with a search for lower electronic states (104 atoms): 167 s on 16 vCPUs (AMD EPYC).", "HSE06-D3(BJ) single point in our DFT code, with a search for lower electronic states (104 atoms): 37 s on one H100.", "ωB97M-V single point in our DFT code, with a search for lower electronic states (104 atoms): 117 s on one H100.", "rev-vdW-DF2 single points on 4 structures in our DFT code, with a search for lower electronic states (120 atoms): 1,645 s on 16 vCPUs (Intel Xeon).", "RPBE single points on 4 structures in our DFT code, with a search for lower electronic states (120 atoms): 1,416 s on 16 vCPUs (Intel Xeon).", "HSE06-D3(BJ) single points on 4 structures in our DFT code, with a search for lower electronic states (120 atoms): 200 s on one H100.", "ωB97M-V single points on 4 structures in our DFT code, with a search for lower electronic states (120 atoms): 510 s on one H100.", "r²SCAN+rVV10 force constants by finite differences in our DFT code, 8 runs (104 to 120 atoms): 1,422 to 4,708 s each on 16 vCPUs (AMD EPYC, Intel Xeon).", "r²SCAN+rVV10 force constants by finite differences in our DFT code, 3 runs (2 to 16 atoms): 30 to 74 s each on 8 vCPUs (AMD EPYC, Intel Xeon).", "rev-vdW-DF2 single points on 2 structures in our DFT code, with a search for lower electronic states (120 atoms): 370 s on 16 vCPUs (AMD EPYC).", "RPBE single points on 2 structures in our DFT code, with a search for lower electronic states (120 atoms): 593 s on 16 vCPUs (Intel Xeon).", "HSE06-D3(BJ) single points on 2 structures in our DFT code, with a search for lower electronic states (120 atoms): 86 s on one H100.", "ωB97M-V single points on 2 structures in our DFT code, with a search for lower electronic states (120 atoms): 262 s on one H100.", "search for the lowest product with the learned potential PET-MAD and D3(BJ) (120 atoms): 307 s on 16 vCPUs (Intel Xeon)."]}